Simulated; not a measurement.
{"formula": "BaSrLaWO6", "space_group": "P-1", "property": "magnetic ordering temperature, exchange couplings and magnons", "method": {"name": "r²SCAN+U (U = 3 eV on W) fit to collinear orders' energies, with a classical Monte Carlo", "program": "The DFT code and UppASD 6.0.2", "known_error": "On oxides and fluorides with a U it was mostly too low, and came within a quarter of the measured ordering temperature for 7 of 9 in our first test but only 1 of 11 in a second, where it gave 0.1 to 2 times the measured one, and it was far too high for a ferromagnetic iodide."}, "notes": ["These values belong to the calculated collinear order, which may well not be the real one, and another order would have others.", "The couplings are from the energies of collinear orders, with the relaxed crystal held. 22 runs were made, in cells of up to 40 atoms. The k-meshes have 16 to 36 points.", "The model leaves out anisotropy, which can hold a collinear order against a small gain.", "The Curie–Weiss temperature is much rougher than an ordering temperature, and can have the wrong sign where couplings compete.", "A coupling's neighbours are the number of such pairs that an atom of its first site has, on average.", "With the same couplings, quantum spins S would have mean-field and Curie–Weiss temperatures (S + 1)/S times as large as these classical ones.", "With a U the couplings and magnons may still be too strong. Classical spins order too low, which can hide that in the temperature.", "An element's sites are numbered as they come in the structure.", "The values leave out spin–orbit coupling.", "The remaining notes are on the crystal's structure and ground state.", "The gap in r²SCAN+U may be too narrow, but a U on Mo or W can also open a gap in a crystal that is really a metal.", "The magnetic orders were compared without spin–orbit coupling, which is strong on W, and can change which is lowest.", "r²SCAN+U can choose the wrong magnetic order, or give one to a crystal that really has none.", "A U can give moments to a compound with one d electron that really has none, as it does the metal SrVO₃, and VO₂, whose ions really pair."], "caution": "Some of these results are doubtful; see the notes after them.", "structure": {"cell": {"a": 5.998, "b": 6.035, "c": 8.593, "alpha": 90.15, "beta": 89.69, "gamma": 89.9}, "sites": [["Ba", "2i", 0.0035, 0.528, 0.7523], ["Sr", "2i", 0.4968, 0.0356, 0.7474], ["La", "1a", 0, 0, 0], ["La", "1h", 0.5, 0.5, 0.5], ["W", "1b", 0, 0, 0.5], ["W", "1e", 0.5, 0.5, 0], ["O", "2i", 0.0833, 0.0021, 0.2705], ["O", "2i", 0.1787, 0.2607, 0.5322], ["O", "2i", 0.2283, 0.3102, 0.9703], ["O", "2i", 0.2748, 0.8159, 0.5455], ["O", "2i", 0.3284, 0.7641, 0.9533], ["O", "2i", 0.4399, 0.5431, 0.2298]], "relaxed_in": "r²SCAN+U (U = 3 eV on W)", "starting_structure": "a calculated one from the Materials Project"}, "values": {"curie_temperature_K": null, "mean_field_temperature_K": null, "curie_weiss_temperature_K": 6.8, "model_keeps_the_order": false, "magnon_bandwidth_meV": null, "mean_spins_with_what_they_induce_μB": {"W1": 1.0, "W2": 1.0}, "chief_couplings": [{"pair": "W1–W1", "distance_Å": 6.0, "neighbours": 2, "J_meV": 0.1}, {"pair": "W1–W1", "distance_Å": 6.03, "neighbours": 2, "J_meV": 0.09}, {"pair": "W1–W1", "distance_Å": 8.5, "neighbours": 2, "J_meV": -0.39}, {"pair": "W1–W1", "distance_Å": 8.59, "neighbours": 2, "J_meV": -0.37}, {"pair": "W2–W2", "distance_Å": 6.0, "neighbours": 2, "J_meV": 0.11}, {"pair": "W2–W2", "distance_Å": 6.03, "neighbours": 2, "J_meV": 0.16}, {"pair": "W2–W2", "distance_Å": 8.5, "neighbours": 2, "J_meV": -0.5}, {"pair": "W2–W2", "distance_Å": 8.59, "neighbours": 2, "J_meV": -0.51}, {"pair": "W1–W2", "distance_Å": 6.03, "neighbours": 2, "J_meV": 0.56}, {"pair": "W1–W2", "distance_Å": 6.05, "neighbours": 2, "J_meV": 0.56}, {"pair": "W1–W2", "distance_Å": 6.05, "neighbours": 2, "J_meV": 0.27}, {"pair": "W1–W2", "distance_Å": 6.05, "neighbours": 2, "J_meV": 0.12}]}, "ground_state": {"method": "r²SCAN+U", "program": "dft", "energy_above_hull_meV_per_atom": 78, "magnetic_order": "ferromagnetic", "kind_of_order_is_decided_in_this_method": false}, "notes_on_the_results": {"notes": ["They are fitted to E = −Σ J e·e over pairs of unit vectors, so a positive J favours parallel spins. There are 12 couplings, out to 8.6 Å, which take in those of longer bonds. The fit has no separate term for 2 bonds within that reach, the shortest at 8.52 Å, so their couplings are either missing or taken in by others. The fit misses the energies by 0.05 meV per spin, where those energies span 3.2 meV per spin. So large a misfit could hide weak couplings that matter, so the results are rough.", "All of one atom's couplings add up to: W1 +1.90, W2 +1.59 meV.", "Cooled in UppASD, the model ends in a spiral with a period of about 15 Å, 0.20 meV per spin below this order. That gain is 18.7% of the cooled state's energy. In that state the W1–W2 pairs at 6.03 Å that are parallel in this order have a mean cosine of −0.76, and the W2–W2 pairs at 8.50 Å that are parallel in this order have a mean cosine of −0.81.", "In a classical Monte Carlo (UppASD) the cooled state orders at 4.0 K, against 8.6 K in mean field. Since that state isn't the collinear order that was calculated, neither of its temperatures is given as a value. The order's stiffness depends on distant couplings, which stand in for all longer ones, so the Monte Carlo's figure is rough.", "The remaining notes are on the crystal's structure and ground state.", "The lowest calculated mixture of competing phases rests on the fitted energy of W, with which that metal's compounds are usually off by 0.1 eV for each of its atoms, and seldom by over 0.3. Alloys and other metal-rich compounds of W are left out in r²SCAN+U, and one of them might lower the mixture.", "The magnetic order is undecided, since the lowest states are too close to rank with confidence.", "The gap depends on the order: in r²SCAN+U and on the same k-points, another state, with opposed spins and no net moment, has a gap that is 0.19 eV wider."]}, "run_times": {"this_property": ["r²SCAN+U single point, 22 runs (spin-polarised): from 12 s (20 atoms, 36 k-points) to 36 s (40 atoms, 3×3×3 k-mesh) on 16 vCPUs (AMD EPYC), summing to 9.2 min.", "UppASD, classical Heisenberg Monte Carlo temperature scan with the model's ground state (2 spins and 16 couplings per cell, supercells of some thousands of spins): 52 s on 16 vCPUs (AMD EPYC).", "Together these used 2.7 vCPU-hours."]}}